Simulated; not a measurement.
{"formula": "ScVO2(SeO3)2", "space_group": "P2_1/c", "property": "band gap under pressure", "method": {"name": "r²SCAN, from cells of slightly less and more volume with the shape and atoms relaxed, at 0 K", "program": "dft", "known_error": "In our tests of r²SCAN on nine mostly stiff crystals without moments, the gap's dE/d ln V was on average 1.0 eV from the measured one and its dE/dP 7 meV per GPa, though a soft crystal's error per GPa can be many times that."}, "notes": ["The remaining notes are on the crystal's structure and ground state.", "In our tests on thirteen oxides of pentavalent V, the gap in r²SCAN was from 13% narrower than the measured one to 30% wider, and more often wider."], "caution": "Some of these results are doubtful; see the notes after them.", "values": {"gap_slope_with_pressure_meV_per_GPa": -2.3, "gap_slope_with_log_volume_eV": 0.09, "least_direct_gap_slope_with_log_volume_eV": -0.33, "hydrostatic_bulk_modulus_GPa": 37.2}, "structure": {"cell": {"a": 9.005, "b": 5.138, "c": 15.037, "beta": 110.46}, "sites": [["Sc", "4e", 0.1927, 0.1954, 0.1105], ["V", "4e", 0.3715, 0.6472, 0.0162], ["Se", "4e", 0.06, 0.1942, 0.3697], ["Se", "4e", 0.3939, 0.7092, 0.8045], ["O", "4e", 0.0023, 0.5219, 0.5997], ["O", "4e", 0.1072, 0.5123, 0.1645], ["O", "4e", 0.1593, 0.0801, 0.4841], ["O", "4e", 0.2959, 0.7268, 0.8839], ["O", "4e", 0.3001, 0.6107, 0.5609], ["O", "4e", 0.3193, 0.0662, 0.2475], ["O", "4e", 0.4167, 0.0972, 0.6266], ["O", "4e", 0.4403, 0.2122, 0.4597]], "relaxed_in": "r²SCAN", "starting_structure": "a measured one from the Crystallography Open Database"}, "ground_state": {"method": "r²SCAN", "program": "dft", "energy_above_hull_meV_per_atom": 0, "band_gap_eV": 3.03, "magnetic_order": "none"}, "notes_on_the_results": {"notes": ["With 2% less and more volume (steps of 0.02 in ln V), and the shape and atoms relaxed, the pressure changes by +0.79 and −0.70 GPa, which is a bulk modulus of 37.2 GPa. Each 1% of volume changes a by 0.38%, b by 0.30% and c by 0.33%, and the angles too.", "The r²SCAN gap changes by −4 meV when squeezed and by −1 meV when stretched, so dE/d ln V is 0.09 eV and dE/dP is −2.3 meV per GPa. The two sides differ, so that slope is rough.", "The least direct gap changes by +7 meV when squeezed and by −7 meV when stretched, so its dE/d ln V is −0.33 eV and its dE/dP is 8.9 meV per GPa.", "A slope of under 1 eV in the volume is within the method's error, so even its sign is unsure.", "The remaining notes are on the crystal's structure and ground state.", "Another structure of this formula, a measured one (COD 4336279) in space group P2_1/c too but with its atoms arranged differently, lies 7 meV per atom above the crystal."]}, "run_times": {"this_property": ["r²SCAN relaxation in a fixed cell, 9 runs (48 atoms, 60 k-points): from 25 s (2 steps) to 3.1 min (6 steps) on 16 vCPUs, summing to 12 min.", "r²SCAN single point with band energies, 3 runs (48 atoms, 18 k-points, bands at 34 k-points): 18 to 30 s each on 16 vCPUs, summing to 72 s.", "Together these used 3.5 vCPU-hours."]}}